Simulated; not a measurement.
{"conductor": "Zr (hcp)", "boundary": "(22-41)[1-100] symmetric tilt boundary", "disorientation_deg": 18, "series": ["The resistance of grain boundaries in Zr (hcp): symmetric tilt about [1-100]", "The resistance of grain boundaries in Zr (hcp): twins by 180° about the boundary's normal", "The resistance of the (22-41)[1-100] symmetric tilt boundary in hcp conductors"], "method": "Landauer transmission at zero bias between two semi-infinite perfect crystals, from plane-wave PAW DFT in our DFT code, in r²SCAN, PBEsol and LAK (the meta-GGA of Lebeda, Aschebrock and Kümmel), all on one structure. The junction's potential comes from a slab of 135 atoms, with about 15 Å or more of each crystal, k-points that span 38 Å or more, a Gaussian smearing of 0.1 eV and no search for lower electronic states. Each crystal's potential comes from a bulk run of its own. The plane waves fade out smoothly around 300 eV in r²SCAN, 300 eV in PBEsol and 570 eV in LAK. The conductance per area, G, is averaged over the electrons' energies at 300 K, with the atoms at rest, and is summed over 647 inequivalent k-points in r²SCAN, which the program refined. With G₁ and G₂ the perfect crystals' ballistic conductances, the specific resistance is 1/G − (1/G₁ + 1/G₂)/2, a formula that takes the arriving electrons' directions to be randomised. 1 fΩ m² is 10⁻¹⁵ Ω m². In r²SCAN, PBEsol and LAK we left out the program's second self-consistent run, at 300 K and on refined k-points.", "structure_found_by": "The clean boundary is flat, ordered and at 0 K. 3,429 trials on interatomic potentials, ranked by the learned potential PET-MAD, proposed its forms. r²SCAN relaxed the best in a periodic bicrystal, whose boundaries are about 12 Å apart, and this is the lowest that ended soundly, or the simplest that ties with it. It was then set between two perfect crystals at r²SCAN's lattice, which were held at the offset of that bicrystal's grains, and r²SCAN relaxed the 25 Å between them again, in a slab with about 7 Å or more of each.", "tests": "On 15 ordered grain boundaries in 11 conductors, 25 Å of each crystal in the slab changed the resistance by at most 0.5%. Relaxing a region about 10 Å thicker around each of those boundaries changed its resistance by at most 2%. As a second code, SIESTA with TBtrans repeated 200 of our smaller ordered boundaries in PBEsol, on the same structures and by the same formula. Of those, 95 had a guest, and 183 were drawn at random. It gave no result on 2 more. Our DFT code's whole resistance differed from SIESTA's by a median 1.3%, and by at most 20%.", "lab_check": "This method missed its lab check. As a share of what measured polycrystals show for each boundary crossed, which is itself uncertain by up to twofold, the median resistance of clean coincidence boundaries was about 90% in Al, 20% in Cu and 20% in Ni. Against less certain measurements it was about 50% in Au and 80% in Mo. Aluminium's coherent twin resisted 9 times as much as in its one measurement, in each of two programs. Earlier studies by this method missed too, as real boundaries in bulk metals resisted more than the calculated ones.", "doubts": ["Some of these results are doubtful; see the notes after them."], "results": {"r²SCAN": {"specific_resistance_fOhm_m2": 2.49, "conductance_per_fOhm_m2": 0.2206, "perfect_crystal's_ballistic_conductance_per_fOhm_m2": 0.49, "percent_of_channels_reflected": 55.0, "program's_estimate_of_the_k_sum's_error_in_the_conductance_percent": 0.7}, "PBEsol": {"specific_resistance_fOhm_m2": 2.52, "conductance_per_fOhm_m2": 0.2249, "perfect_crystal's_ballistic_conductance_per_fOhm_m2": 0.52, "percent_of_channels_reflected": 56.7, "program's_estimate_of_the_k_sum's_error_in_the_conductance_percent": 0.7}, "LAK": {"specific_resistance_fOhm_m2": 2.48, "conductance_per_fOhm_m2": 0.2188, "perfect_crystal's_ballistic_conductance_per_fOhm_m2": 0.478, "percent_of_channels_reflected": 54.3, "program's_estimate_of_the_k_sum's_error_in_the_conductance_percent": 0.8}}, "range_across_methods_as_percent_of_their_mean": 1.7, "resistivity_that_one_such_boundary_across_a_line_every_10_nm_would_add_uOhm_cm": {"r²SCAN": 24.9, "PBEsol": 25.2, "LAK": 24.8}, "copper_calculated_likewise": {"boundary": "Σ5 (210)[001] symmetric tilt boundary", "specific_resistance_fOhm_m2": {"r²SCAN": 0.142, "PBEsol": 0.14, "LAK": 0.146}, "this_boundary's_over_that": {"r²SCAN": 18, "PBEsol": 18, "LAK": 17}}, "the_boundary": {"about": "In r²SCAN, for the clean boundary in the periodic bicrystal. A bond joins atoms within 3.9 Å. An atom is disturbed if its neighbours lie, as a root mean square, over a tenth of the shortest bond from their places in either grain. The grains are distorted even in their middles, so the bicrystal's two boundaries interact. ", "lattice_constants_A": [3.245, 3.245, 5.154], "energy_J_m2": 0.556, "excess_volume_A3_per_A2": 0.07, "repeat's_area_A2": 58.7, "the_boundary's_plane_is": "no mirror or glide plane", "disturbed_atoms_per_nm2": 27.3, "net_bonds_missing_per_nm2": 0.0, "shortest_distances_A": {"bicrystal": {"Zr–Zr": 2.68}, "bulk": {"Zr–Zr": 3.19}}}, "its_electrons": {"method": "r²SCAN", "percent_reflected_at_0.15_eV_below_the_Fermi_level_at_it_and_0.15_eV_above": [51, 55, 60]}, "structure": {"repeat_in_the_plane_A": [[5.6207, 0.0, 0.0], [-2.8103, 10.4349, 0.0]], "lower_crystal": {"fills_the_heights_below_A": 0.169, "vectors_A": [[5.6207, 0.0, 0.0], [-2.8103, 10.4349, 0.0], [0.0, -5.0913, 0.8014]], "atoms_A": [["Zr", 2.114, 3.758, 6.38], ["Zr", 3.987, 6.303, 5.979]]}, "atoms_between_A": [["Zr", 3.99, 0.205, 0.354], ["Zr", -0.697, 8.085, 0.761], ["Zr", 1.188, 5.539, 1.171], ["Zr", -0.699, 2.999, 1.577], ["Zr", 1.186, 0.454, 1.961], ["Zr", 2.107, 8.35, 2.36], ["Zr", 3.999, 5.798, 2.782], ["Zr", 2.12, 3.248, 3.195], ["Zr", 3.986, 0.709, 3.572], ["Zr", -0.708, 8.584, 3.973], ["Zr", 1.205, 6.055, 4.366], ["Zr", -0.677, 3.512, 4.793], ["Zr", 1.161, 0.94, 5.161], ["Zr", 2.102, 8.845, 5.557], ["Zr", -1.586, 6.271, 6.012], ["Zr", 2.09, 3.77, 6.386], ["Zr", 3.967, 1.264, 6.75], ["Zr", -0.704, 9.097, 7.167], ["Zr", 1.234, 6.57, 7.565], ["Zr", -0.643, 4.043, 8.124], ["Zr", 1.148, 1.445, 8.347], ["Zr", 2.085, 9.392, 8.712], ["Zr", -1.563, 6.811, 9.202], ["Zr", 2.147, 4.246, 9.511], ["Zr", 3.89, 1.719, 9.975], ["Zr", -0.715, 9.558, 10.381], ["Zr", 1.474, 6.779, 10.718], ["Zr", 0.981, 2.126, 11.392], ["Zr", -1.18, 4.836, 11.598], ["Zr", 2.096, 9.82, 11.766], ["Zr", 0.134, 7.607, 12.869], ["Zr", 3.908, 2.26, 13.102], ["Zr", 1.924, 0.001, 13.3], ["Zr", 1.547, 4.713, 13.338], ["Zr", 3.066, 7.348, 13.798], ["Zr", 1.714, 9.915, 14.74], ["Zr", 0.69, 2.119, 14.994], ["Zr", -1.286, 4.717, 15.007], ["Zr", 0.698, 7.09, 15.779], ["Zr", -1.146, 9.572, 16.168], ["Zr", 3.474, 1.866, 16.336], ["Zr", 1.609, 4.39, 16.809], ["Zr", 3.425, 6.889, 17.298], ["Zr", 1.636, 9.534, 17.781], ["Zr", 0.76, 1.568, 18.062], ["Zr", 4.437, 4.101, 18.355], ["Zr", 0.659, 6.663, 18.881], ["Zr", -1.173, 9.189, 19.319], ["Zr", 3.491, 1.356, 19.693], ["Zr", 1.604, 3.892, 20.036], ["Zr", 3.506, 6.392, 20.473], ["Zr", 1.626, 8.951, 20.903], ["Zr", 0.682, 1.076, 21.257], ["Zr", 4.44, 3.632, 21.65], ["Zr", 0.691, 6.168, 22.095], ["Zr", -1.19, 8.72, 22.498], ["Zr", 3.521, 0.827, 22.881], ["Zr", 1.627, 3.361, 23.257], ["Zr", 3.5, 5.911, 23.681], ["Zr", 1.631, 8.463, 24.102], ["Zr", 0.7, 0.58, 24.497]], "upper_crystal": {"fills_the_heights_above_A": 24.681, "vectors_A": [[-5.6207, 0.0, 0.0], [2.8103, -10.4349, 0.0], [0.0, 5.0913, 0.8014]], "atoms_A": [["Zr", 0.697, 6.677, 18.871], ["Zr", -1.177, 4.132, 18.47]]}}, "notes_on_the_results": {"doubts": ["The bicrystal in which it was searched was distorted even in its grains' middles, so thicker grains may have another form."]}, "run_times": ["r²SCAN relaxation between two leads, in our DFT code (95 atoms): 165 s on 32 vCPUs (AMD EPYC).", "r²SCAN transmission in our DFT code (135 atoms): 4,155 s on 32 vCPUs (Intel Xeon).", "PBEsol transmission in our DFT code (135 atoms): 2,231 s on 32 vCPUs (AMD EPYC).", "LAK transmission in our DFT code (135 atoms): 5,592 s on 32 vCPUs (AMD EPYC)."]}